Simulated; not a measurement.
{"formula": "TlCuMnS2", "space_group": "I-4m2", "property": "band gap", "method": {"name": "HSE06, without phonons or spin–orbit coupling, but for the values that name the coupling", "program": "dft", "known_error": "In our tests on 44 magnetic insulators of 3d metals, HSE06 missed the measured gap, mostly an edge of absorption, by 0.7 eV on average, and was usually too wide."}, "notes": ["Whether the gap is direct is judged in the zone of the magnetic cell, which is twice as large as the crystal's primitive cell and folds its bands.", "That is with the moments along c, and is only an estimate, since a magnet's band edges may be other states in the two methods.", "The remaining notes are on the crystal's structure and ground state.", "r²SCAN can choose the wrong magnetic order, or give one to a crystal that really has none."], "structure": {"cell": {"a": 3.934, "c": 13.306}, "sites": [["Tl", "2a", 0, 0, 0], ["Cu", "2c", 0, 0.5, 0.25], ["Mn", "2d", 0, 0.5, 0.75], ["S", "4e", 0, 0, 0.3519]], "relaxed_in": "r²SCAN", "starting_structure": "a calculated one, made by putting other elements into a structure from the Materials Project or the Crystallography Open Database and relaxing it with the learned potential PET-OMat"}, "values": {"band_gap_eV": 2.11, "gap_type": "indirect", "least_direct_gap_eV": 2.14, "band_gap_with_spin_orbit_eV": 1.93}, "ground_state": {"method": "r²SCAN", "program": "dft", "energy_above_hull_meV_per_atom": 0, "band_gap_eV": 1.37, "band_gap_with_spin_orbit_eV": 1.19, "magnetic_order": "antiferromagnetic"}, "notes_on_the_results": {"notes": ["The gap with spin–orbit coupling is HSE06's, less the 0.18 eV that the coupling takes from the gap in r²SCAN on this structure."]}, "run_times": {"this_property": ["HSE06 single point with band energies (10 atoms, 36 k-points, bands at 4 k-points, spin-polarised): 53 s on 16 vCPUs (AMD EPYC)."]}}